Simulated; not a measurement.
{"formula": "Hf4ZrGa", "space_group": "C2/m", "property": "electric field gradients and quadrupole couplings", "method": {"name": "r²SCAN", "program": "dft", "known_error": "In our tests on 74 crystals, 83 quadrupole couplings of various elements lay typically 10% from the measured ones, and within 25% four times in five, though small ones can be far off."}, "notes": ["The gradients are for atoms at rest. Vzz is the tensor's principal value of largest size. A coupling is the size of eQVzz/h, for the isotope's tabulated quadrupole moment Q (Stone, IAEA, INDC(NDS)-0833, 2021). A site's number counts its element's sites in the structure's order.", "Spin–orbit coupling is left out, which can move the gradients at and beside Hf. In our tests it moved some heavy elements' by next to nothing, and Bi's in Bi₂Se₃ by over half."], "caution": "Some of these results are doubtful; see the notes after them.", "structure": {"cell": {"a": 10.08, "b": 4.196, "c": 6.349, "beta": 110.64}, "sites": [["Hf", "4i", 0.3282, 0, 0.6631], ["Hf", "4i", 0.3421, 0, 0.1799], ["Zr", "2a", 0, 0, 0], ["Ga", "2c", 0, 0, 0.5]], "relaxed_in": "r²SCAN", "starting_structure": "a calculated one from the Alexandria database"}, "values": {"sites": {"Hf1": {"Vzz_1e21_V_per_m2": -5.75, "asymmetry": 0.01, "isotope": "177Hf", "quadrupole_coupling_size_MHz": 468, "highest_NQR_line_MHz": 100}, "Hf2": {"Vzz_1e21_V_per_m2": 5.74, "asymmetry": 0.49, "isotope": "177Hf", "quadrupole_coupling_size_MHz": 468, "highest_NQR_line_MHz": 97.7}, "Zr": {"Vzz_1e21_V_per_m2": 5.06, "asymmetry": 0.31, "isotope": "91Zr", "quadrupole_coupling_size_MHz": 21.5, "highest_NQR_line_MHz": 6.34}, "Ga": {"Vzz_1e21_V_per_m2": -2.21, "asymmetry": 0.94, "Vzz_axis": "along b", "isotope": "69Ga", "quadrupole_coupling_size_MHz": 9.12, "highest_NQR_line_MHz": 5.2}}}, "ground_state": {"method": "r²SCAN", "program": "dft", "energy_above_hull_meV_per_atom": 105, "magnetic_order": "none"}, "notes_on_the_results": {"notes": ["By Löwdin's projections, Ga's p orbital along the axis of Vzz holds 0.92 electrons, and the two across it 0.87 each on average. These counts move charge from anions to cations, so they compare only between sites with like neighbours, and to about 0.03 electron. In our tests an imbalance of under 0.2 electron followed the gradient poorly.", "At Hf1, Hf2 and Zr, a coarser mesh of k-points may change the gradient by up to a quarter, or by 0.04 × 10²¹ V/m² where it is small.", "Where the asymmetry is near 1, Vzz's sign and axis say little."]}, "run_times": {"this_property": ["r²SCAN single point with electric field gradients, 2 runs (6 atoms): 40 s (1,470 k-points) and 60 s (3,159 k-points) on 16 vCPUs (Intel Xeon).", "r²SCAN single point (6 atoms, 784 k-points): 99 s on 4 vCPUs (Intel Xeon).", "Together these used 33 vCPU-minutes."]}}